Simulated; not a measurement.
{"formula": "Ti4C2SbP", "space_group": "P-6m2", "property": "relaxed structure and formation energy", "method": {"name": "r²SCAN", "program": "dft", "known_error": "On compounds other than oxides and halides in our tests, it missed measured formation enthalpies by 0.06 eV per atom and volumes by 1.6% on average. Its competing phases and elements may have used any of our builds. Put on one zero, their energies agreed within 0.13 meV per atom in nine of ten, but about one magnetic run in fifty ended in another state."}, "notes": ["A learned potential took the relaxation's first steps, and DFT finished it. No distortion of lower symmetry was looked for, except any that an order of spins or orbitals brings, so the crystal may be unstable against one.", "The values with spin–orbit coupling rest on a further run, with no atom moved. All the others leave it out.", "The hull is built from a list of measured and predicted phases of these elements, in the same method. Most of those were relaxed by a learned potential and then loosely by DFT, which in a few left the potential's cell as it was.", "In our tests the cohesive energies of 22 transition metals missed by 0.4 eV per atom on average, and a compound carries its elements' errors in proportion.", "The states at the Fermi level are averaged over about 0.1 eV.", "A label such as Ti1 counts that element's sites, in the structure's order.", "Our list of phases has no other structure of this formula, so none was compared."], "values": {"formation_energy_eV_per_atom": -0.955, "energy_above_hull_meV_per_atom": 43, "cohesive_energy_eV_per_atom": 5.94, "band_gap_eV": 0.0, "states_at_fermi_level_per_eV_per_atom": 0.55, "unenhanced_sommerfeld_coefficient_mJ_per_K2_per_mol_of_atoms": 1.3, "density_g_per_cm3": 5.57, "volume_Å3_per_atom": 13.73, "magnetic_order": "none", "formation_energy_with_spin_orbit_eV_per_atom": -0.954, "band_gap_with_spin_orbit_eV": 0.0, "states_at_fermi_level_with_spin_orbit_per_eV_per_atom": 0.55, "dimensions_of_bonding": 3, "is_polar": false, "nearest_neighbours_Å": {"Ti–C": 2.15, "Ti–P": 2.5, "Ti–Sb": 2.89}, "neighbours": {"Ti1": "3 C at 2.19 Å, 3 P at 2.50 Å and 10 Ti (3 at 2.92, 6 at 3.21 and 1 at 3.36 Å) [TiC₃P₃ octahedron, angles 80 to 94°]", "Ti2": "3 C at 2.15 Å, 3 Sb at 2.89 Å and 9 Ti (3 at 2.92 and 6 at 3.21 Å)", "C": "6 Ti (3 at 2.15 and 3 at 2.19 Å)", "Sb": "6 Ti at 2.89 Å and 6 Sb at 3.21 Å [anticuboctahedron]", "P": "6 Ti at 2.50 Å"}, "lowest_mixture_of_other_formulas": [{"formula": "TiC", "space_group": "Fm-3m", "share_of_atoms": 0.5, "formation_energy_eV_per_atom": -0.98, "structure_is_from": "the Materials Project"}, {"formula": "Ti2SbP", "space_group": "P6_3/mmc", "share_of_atoms": 0.5, "formation_energy_eV_per_atom": -1.015, "structure_is_from": "the Materials Project"}], "energy_above_that_mixture_meV_per_atom": 43}, "structure": {"cell": {"a": 3.208, "c": 12.324}, "sites": [["Ti", "2g", 0, 0, 0.3635], ["Ti", "2h", "1/3", "2/3", 0.18], ["C", "2i", "2/3", "1/3", 0.2684], ["Sb", "1a", 0, 0, 0], ["P", "1d", "1/3", "2/3", 0.5]], "relaxed_in": "r²SCAN", "before_relaxation": {"source": "a calculated one from the Open Quantum Materials Database", "space_group": "P-6m2", "cell": {"a": 3.205, "c": 12.395}, "sites": [["Ti", "2g", 0, 0, 0.363], ["Ti", "2h", "1/3", "2/3", 0.1803], ["C", "2i", "2/3", "1/3", 0.2684], ["Sb", "1a", 0, 0, 0], ["P", "1d", "1/3", "2/3", 0.5]]}}, "notes_on_the_results": {"notes": ["Through its 3 C and 3 P, Ti1 shares a face with 1 Ti, edges with 9 Ti, and corners with 9 Ti (Ti–C/P–Ti 137 to 178°). Through its 3 C, Ti2 shares edges with 3 Ti, and corners with 9 Ti (Ti–C–Ti 97 to 178°). That count leaves out Sb.", "The formation energy is relative to ω-Ti (lower in r²SCAN than its usual form), graphite, rhombohedral Sb and black P (measured enthalpies usually start from red P or else from white P, which lies higher).", "No lower state came from starting with parallel or opposed spins."]}, "run_times": {"relaxation_and_ground_state": ["The learned potential PET-MAD, first guess at the structure, which DFT may not use (8 atoms): 13 s on 4 vCPUs (AMD EPYC).", "r²SCAN single point, 10 runs (8 atoms): from 7 s (363 k-points, light settings) to 15 s (900 k-points) on 4 vCPUs (AMD EPYC), summing to 1.7 min.", "r²SCAN single point, 2 runs (16 atoms, 288 k-points, spin-polarised, light settings): 9 to 21 s each on 16 vCPUs (AMD EPYC).", "r²SCAN relaxation (8 atoms, 432 k-points, 5 steps): 14 s on 4 vCPUs (AMD EPYC).", "r²SCAN single point with band energies (8 atoms, 576 k-points, bands at 184 k-points): 16 s on 4 vCPUs (AMD EPYC).", "r²SCAN single point with density of states (8 atoms, 243 k-points, 1,944-point k-mesh for the density of states): 16 s on 4 vCPUs (AMD EPYC).", "r²SCAN+SOC single point with density of states (8 atoms, 243 k-points, 1,944-point k-mesh for the density of states): 22 s on 16 vCPUs (Intel Xeon).", "Together these used 25 vCPU-minutes."]}}